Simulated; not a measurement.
{"formula": "LiB(OH)4", "space_group": "Pbca", "property": "a calculation that gave no result", "of": {"calculation": "Bader's analysis"}, "method": {"name": "Bader's analysis, for the crystal as relaxed in r²SCAN", "program": "dft"}, "notes": ["The remaining notes are on the crystal's structure and ground state.", "The gap in r²SCAN is typically 20 to 30% too narrow, by our tests."], "structure": {"cell": {"a": 7.851, "b": 8.479, "c": 9.143}, "sites": [["Li", "8c", 0.1295, 0.1259, 0.1982], ["H", "8c", -0.0128, 0.6141, 0.7551], ["H", "8c", 0.0797, 0.2157, 0.9264], ["H", "8c", 0.1048, 0.5343, 0.0871], ["H", "8c", 0.139, 0.6077, 0.4658], ["B", "8c", 0.1716, 0.6622, 0.9076], ["O", "8c", 0.0667, 0.6921, 0.429], ["O", "8c", 0.0738, 0.5578, 0.8123], ["O", "8c", 0.162, 0.2079, 0.8455], ["O", "8c", 0.2085, 0.5797, 0.0458]], "relaxed_in": "r²SCAN", "starting_structure": "a measured one from the Crystallography Open Database"}, "ground_state": {"method": "r²SCAN", "program": "dft", "energy_above_hull_meV_per_atom": 0, "magnetic_order": "none"}, "notes_on_the_results": {"notes": ["The DFT code has no result, since this run didn't finish."]}, "run_times": {"this_calculation": ["r²SCAN single point with Bader charges, stopped by an error, 3 runs (80 atoms, 72 k-points): 5.0 to 6.2 min each on 16 vCPUs (AMD EPYC), summing to 17 min."]}}